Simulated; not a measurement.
{"formula": "BaYNiS3", "space_group": "Cmcm", "property": "altermagnetism and spin splitting", "method": {"name": "r²SCAN", "program": "dft", "known_error": "Its classing of a given order agreed with a second analysis for all 137 antiferromagnets in our tests, so it is as sure as the calculated order and structure."}, "notes": ["The remaining notes are on the crystal's structure and ground state.", "Without a U, r²SCAN can turn an insulating sulfide or selenide with moments into a metal, as r²SCAN did GaV₄S₈ in our tests, though most such metals had no gap in HSE06 either.", "r²SCAN can give a metal moments that are too large, or that the real one lacks, and can choose the wrong order."], "caution": "The crystal's structure or ground state is in some doubt; see the notes after the results.", "structure": {"cell": {"a": 3.99, "b": 13.489, "c": 10.219}, "sites": [["Ba", "4c", 0, 0.2569, 0.25], ["Y", "4a", 0, 0, 0], ["Ni", "4c", 0, 0.5287, 0.25], ["S", "4c", 0, 0.9365, 0.25], ["S", "8f", 0, 0.3694, 0.5679]], "relaxed_in": "r²SCAN", "starting_structure": "a calculated one from the Alexandria database"}, "values": {"is_altermagnet": false, "largest_spin_moment_within_a_sphere_μB": 0.87}, "ground_state": {"method": "r²SCAN", "program": "dft", "energy_above_hull_meV_per_atom": 36, "magnetic_order": "antiferromagnetic", "kind_of_order_is_decided_in_this_method": false}, "notes_on_the_results": {"notes": ["In the calculated order, spins are parallel out to 3.99 Å, and opposed in half of the Ni–Ni pairs at 5.17 Å and in half at 6.53 Å. The real crystal's pattern can be another.", "It isn't an altermagnet, since a translation takes one spin's atoms to the other's, which makes the two spins' bands the same at every k-point. None of the orders that were searched is one.", "The remaining notes are on the crystal's structure and ground state.", "The magnetic order is undecided, since the lowest states are too close to rank with confidence.", "In its magnetic order, a distortion strains the crystal by up to 0.7% and shifts atoms by up to 0.05 Å, which is averaged out in the structure that is given."]}}